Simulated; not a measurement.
{"series": "Substitutional Fe at the perfect screw dislocation (glide set) in diamond-cubic elements", "what_changes": "the host", "about": "These values are gathered from the members' own records, and the series may have further members that aren't given here. A pair of members is compared in the methods that have both. The methods disagree on it if two put it in opposite orders, each by more than any stated margin, and it's otherwise too close to tell if one is within that margin. Signs are counted likewise. A percentage is null where the mean size is within the margin. Agreement between methods doesn't show that they're right.", "quantities": [{"quantity": "the binding energy at the best place found, with the Fermi level at mid-gap unless a note says otherwise, in eV (positive for attraction)", "methods_and_checks": ["Plane-wave PAW DFT, on periodic arrays of dislocations 1 to 4 nm apart. r²SCAN relaxed the structures, and the other methods are single points. This kind of calculation missed its small check against measurements. In Si, r²SCAN binds neutral O 44% and neutral B 90% more strongly than measured, and neutral Au 53% more weakly, though measurements average over sites. A weaker check of sites, mostly against images of nitride alloys, passed with 9 of 10: in eight cases in GaN, AlN and diamond (four from one experiment) r²SCAN puts the solute on the observed side of the core, as its size alone would, and in GaN it picks the dislocation that gathers more Al, but not the one that gathers more Mg. Binding energies in other hosts, and the charge levels, are unchecked."], "members": [{"member": "Si", "note": "Its charge is 0 at the core and −1 in the perfect crystal.", "r²SCAN": 1.35, "HSE06": 1.29, "dielectric-dependent r²SCAN hybrid": 1.26}, {"member": "Ge", "note": "Its charge is −1 at the core and −1 in the perfect crystal. Its Fermi level is 48% of the way up the gap. In r²SCAN the clean cell would itself take up charge at that Fermi level, so the neutral line isn't the true reference there. Its record lists other doubts.", "r²SCAN": 0.77, "HSE06": 0.89, "dielectric-dependent r²SCAN hybrid": 0.76}], "agreement": {"margin": 0.03, "all methods": {"on_each_member's_sign": {"agree": 2, "disagree": 0}, "on_each_pair's_order": {"agree": 1, "disagree": 0}}, "HSE06 against r²SCAN": {"on_each_member's_sign": {"agree": 2, "disagree": 0}, "on_each_pair's_order": {"agree": 1, "disagree": 0}, "mean_difference": 0.03, "mean_absolute_difference_as_percent_of_the_mean_size": 8.5, "mean_absolute_difference_in_changes_between_members_as_percent_of_their_mean_size": 31.0}, "dielectric-dependent r²SCAN hybrid against r²SCAN": {"on_each_member's_sign": {"agree": 2, "disagree": 0}, "on_each_pair's_order": {"agree": 1, "disagree": 0}, "mean_difference": -0.05, "mean_absolute_difference_as_percent_of_the_mean_size": 4.7, "mean_absolute_difference_in_changes_between_members_as_percent_of_their_mean_size": 13.8}}}]}